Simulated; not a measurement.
{"formula": "MnPt12Cu3", "space_group": "P4/mmm", "property": "relaxed structure and formation energy", "method": {"name": "r²SCAN", "program": "our DFT code", "known_error": "On magnetic metals in our tests, it missed measured formation enthalpies by 0.08 eV per atom and volumes by 2% on average. Its competing phases and elements may have used any of our builds. Put on one zero, their energies agreed within 0.13 meV per atom in nine of ten, but about one magnetic run in fifty ended in another state."}, "notes": ["A learned potential took the relaxation's first steps, and DFT finished it. No distortion of lower symmetry was looked for, except any that an order of spins or orbitals brings, so the crystal may be unstable against one.", "The values with spin–orbit coupling rest on a further run, with no atom moved and the spins started along c. All the others leave it out. In our tests on six compounds, our DFT code and VASP differed by 0.01 eV per atom on average in the coupling's effect on the formation energy.", "The hull is built from a list of measured and predicted phases of these elements, in the same method. Most of those were relaxed by a learned potential and then loosely by DFT, which in a few left the potential's cell as it was.", "In our tests the cohesive energies of 22 transition metals missed by 0.4 eV per atom on average, and a compound carries its elements' errors in proportion.", "The states at the Fermi level are averaged over about 0.1 eV.", "A label such as Pt1 counts that element's sites, in the structure's order.", "The formation energy is relative to antiferromagnetic δ-Mn (lower in r²SCAN than its usual form), fcc Pt and fcc Cu.", "Our list of phases has no other structure of this formula, so none was compared.", "r²SCAN can give a metal moments that are too large, or that the real one lacks, and can choose the wrong order."], "caution": "Some of these results are doubtful; see the notes after them.", "values": {"formation_energy_eV_per_atom": -0.231, "energy_above_hull_meV_per_atom": 4, "cohesive_energy_eV_per_atom": 5.42, "band_gap_eV": 0.0, "states_at_fermi_level_per_eV_per_atom": 0.78, "unenhanced_sommerfeld_coefficient_mJ_per_K2_per_mol_of_atoms": 1.84, "density_g_per_cm3": 18.44, "volume_Å3_per_atom": 14.56, "magnetic_order": "ferromagnetic", "kind_of_order_is_decided_in_this_method": false, "net_moment_μB_per_formula_unit": 4.8, "formation_energy_with_spin_orbit_eV_per_atom": -0.213, "band_gap_with_spin_orbit_eV": 0.0, "states_at_fermi_level_with_spin_orbit_per_eV_per_atom": 0.82, "dimensions_of_bonding": 3, "is_polar": false, "nearest_neighbours_Å": {"Pt–Cu": 2.73, "Pt–Pt": 2.73, "Mn–Pt": 2.74}, "neighbours": {"Mn": "12 Pt (4 at 2.74 and 8 at 2.76 Å) [cuboctahedron]", "Pt1": "4 Mn at 2.74 Å and 8 Pt at 2.76 Å [cuboctahedron]", "Pt2, Pt3 and Pt5": "8 Pt at 2.73 to 2.74 Å and 4 Cu at 2.73 to 2.74 Å [cuboctahedron]", "Pt4": "8 Pt (2 at 2.73, 4 at 2.74 and 2 at 2.76 Å), 2 Cu at 2.75 Å and 2 Mn at 2.76 Å [cuboctahedron]", "Cu1 and Cu2": "12 Pt at 2.73 to 2.75 Å [cuboctahedron]"}, "shortest_distances_of_other_pairs_Å": {"Cu–Cu": 3.84, "Mn–Mn": 3.87, "Mn–Cu": 3.92}, "lowest_mixture_of_other_formulas": [{"formula": "Pt3Cu", "space_group": "Cmmm", "share_of_atoms": 0.75, "formation_energy_eV_per_atom": -0.141, "structure_is_from": "Alexandria"}, {"formula": "MnPt3", "space_group": "Pm-3m", "share_of_atoms": 0.25, "formation_energy_eV_per_atom": -0.515, "structure_is_from": "the Materials Project"}], "energy_above_that_mixture_meV_per_atom": 4}, "structure": {"cell": {"a": 3.874, "c": 15.517}, "sites": [["Mn", "1a", 0, 0, 0], ["Pt", "1c", 0.5, 0.5, 0], ["Pt", "1d", 0.5, 0.5, 0.5], ["Pt", "2h", 0.5, 0.5, 0.2514], ["Pt", "4i", 0, 0.5, 0.127], ["Pt", "4i", 0, 0.5, 0.3759], ["Cu", "1b", 0, 0, 0.5], ["Cu", "2g", 0, 0, 0.2524]], "relaxed_in": "r²SCAN", "before_relaxation": {"source": "a calculated one from the Alexandria database", "space_group": "P4/mmm", "cell": {"a": 3.903, "c": 15.691}, "sites": [["Mn", "1a", 0, 0, 0], ["Pt", "1c", 0.5, 0.5, 0], ["Pt", "1d", 0.5, 0.5, 0.5], ["Pt", "2h", 0.5, 0.5, 0.2507], ["Pt", "4i", 0, 0.5, 0.1258], ["Pt", "4i", 0, 0.5, 0.3754], ["Cu", "1b", 0, 0, 0.5], ["Cu", "2g", 0, 0, 0.2514]]}}, "notes_on_the_results": {"notes": ["The relaxed crystal is itself among the listed phases, one from Alexandria.", "The magnetic order is undecided, since the lowest states are too close to rank with confidence.", "A non-collinear magnetic order, of which none was calculated, is likely to be lower."]}, "run_times": {"relaxation_and_ground_state": ["The learned potential PET-OMat, first guess at the structure, which DFT may not use (16 atoms): 10 s on 4 vCPUs (AMD EPYC).", "Our DFT code, r²SCAN single point, 3 runs (16 atoms, spin-polarised): from 28 s (36 k-points) to 49 s (200 k-points, light settings) on 4 vCPUs (Intel Xeon), summing to 2.0 min.", "Our DFT code, r²SCAN single point, 12 runs (spin-polarised): from 12 s (16 atoms, 256 k-points, light settings) to 7.2 min (64 atoms, 288 k-points) on 16 vCPUs (AMD EPYC), summing to 16 min.", "Our DFT code, r²SCAN relaxation, 4 runs (spin-polarised): from 22 s (16 atoms, 196 k-points, 5 steps) to 2.9 min (32 atoms, 576 k-points, 4 steps) on 16 vCPUs (AMD EPYC), summing to 6.6 min.", "Our DFT code, r²SCAN single point with band energies (16 atoms, 1,152 k-points, bands at 111 k-points, spin-polarised): 1.9 min on 16 vCPUs (Intel Xeon).", "Our DFT code, r²SCAN single point with density of states (16 atoms, 98 k-points, 784-point k-mesh for the density of states, spin-polarised): 19 s on 16 vCPUs (AMD EPYC).", "Our DFT code, r²SCAN+SOC single point with density of states (16 atoms, 98 k-points, 784-point k-mesh for the density of states): 54 s on 16 vCPUs (AMD EPYC).", "Together these used 7.1 vCPU-hours."]}}